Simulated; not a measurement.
{"formula": "Hf6N5", "space_group": "C2/m", "property": "surface energy and work function", "of": {"face": "(1 3 1)", "termination": "Hf6N5, with Hf6N5 at 2.26 Å beneath it as cut"}, "method": {"name": "r²SCAN on a slab", "program": "dft", "known_error": "In our r²SCAN tests, work functions were 0.2 eV too low on average and up to 0.7 (37 faces of 16 crystals), and five elements' mean surface energies within 21% of measurement; compounds' are untested."}, "notes": ["The surface stress is rough: in our test on one face of a metal, it went from 0.8 to 1.9 N/m with the mesh and the thickness.", "The cut breaks 39.1 Hf–Hf (3.15 to 3.27 Å) and 16.3 Hf–N (2.22 to 2.28 Å) bonds per nm², for the two new faces together.", "The slab is bare and stoichiometric. A learned potential (PET-OMat) chose its cut and starting positions, from which r²SCAN relaxed it. A reconstruction may have been missed, and no other thickness was tried.", "The values leave out spin–orbit coupling."], "values": {"surface_energy_J_per_m2": 1.63, "work_function_eV": 2.61, "tensile_surface_stress_averaged_over_directions_N_per_m": 4.1, "outer_atoms_move_out_from_slab_middle_A": {"Hf": -0.1, "N": 0.09}}, "structure": {"cell": {"a": 5.546, "b": 9.589, "c": 5.539, "beta": 109.67}, "sites": [["Hf", "4i", 0.2456, 0, 0.7535], ["Hf", "8j", 0.2481, 0.1703, 0.2484], ["N", "2a", 0, 0, 0], ["N", "4g", 0, 0.332, 0], ["N", "4h", 0, 0.1642, 0.5]], "relaxed_in": "r²SCAN", "starting_structure": "a calculated one, made by putting other elements into a structure from the Materials Project or the Crystallography Open Database and relaxing it with the learned potential PET-OMat", "slab": {"atoms": 55, "thickness_A": 11.3, "surface_cell": {"a": 7.14, "b": 9.06, "gamma": 71.6}}}, "ground_state": {"method": "r²SCAN", "program": "dft", "energy_above_hull_meV_per_atom": 39, "magnetic_order": "none"}, "run_times": {"this_property": ["The learned potential PET-OMat, first guess at the structure, which DFT may not use (11 atoms): 8 s on 4 vCPUs (Intel Xeon).", "The learned potential PET-OMat, screening and relaxations of candidate slabs, 3 runs (at most 112 atoms): from 33 s (1 face) to 2.5 min (17 faces) on 16 vCPUs, summing to 3.7 min.", "r²SCAN relaxation in a fixed cell (55 atoms, 24 k-points, cell with vacuum, 6 steps): 6 s on one H100 GPU.", "r²SCAN relaxation in a fixed cell, 2 runs (cell with vacuum, 5 steps): 33 s (22 atoms, 49 k-points) and 78 s (44 atoms, 28 k-points) on 16 vCPUs (AMD EPYC).", "r²SCAN single point (55 atoms, 54 k-points, cell with vacuum): 5 s on one H100 GPU.", "r²SCAN single point, 4 runs: from 22 s (11 atoms, 1,300 k-points) to 2.2 min (44 atoms, 60 k-points, cell with vacuum) on 16 vCPUs (AMD EPYC), summing to 5.0 min.", "r²SCAN single point (11 atoms, 1,566 k-points): 6 s on one H100 GPU.", "r²SCAN single point (55 atoms, 48 k-points, cell with vacuum): 80 s on 16 vCPUs (AMD EPYC).", "r²SCAN single point (11 atoms, 1,392 k-points): 3.9 min on 4 vCPUs (Intel Xeon Platinum 8488C).", "r²SCAN relaxation in a fixed cell (55 atoms, 24 k-points, cell with vacuum, 6 steps): 1.9 min on 16 vCPUs (AMD EPYC).", "Together these used 3.9 vCPU-hours and 17 s of an H100.", "These runs were for 4 cuts of its faces together."]}}